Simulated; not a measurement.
{"material": "amorphous Al₀.₇Be₀.₃O₁.₁₆N₀.₁₃ on GaN", "family": "amorphous insulators on GaN and silicon carbide", "design": {"channel": "GaN", "host": "Al", "guest": "Be", "share": 0.3, "nitrogen": 0.1}, "what": "one periodic stack of amorphous Al₀.₇Be₀.₃O₁.₁₆N₀.₁₃ and GaN(0001), with two interfaces", "formula": "Al42Be18Ga120H18N128O78", "method": "Quenched from the melt with the learned potential PET-MAD, and partly relaxed in r²SCAN with the channel's inner planes held. The barriers use this stack's line-up, HSE06 edges for the channel, and dielectric-dependent PBE0 edges for the vibrating glass. The channel is two mirrored halves, whose backs are capped with hydrogen and face each other across a gap.", "check_against_measurements": {"summary": "Barriers for holes were compared with 18 photoemission values from three groups, mostly of simple oxides on GaN. A change of insulator within one group's values was 0.63 eV off, against 1.03 eV for predicting no change, but among the metal oxides alone it was hardly better than predicting no change. Barriers for electrons failed the same check (1.6 eV off, no better than no change), and oxynitrides, the interface's own dipole and the other properties are unchecked.", "properties": {"barrier for holes": {"bar": "missed, with an error in a change of 0.63 eV, where 0.5 was allowed and predicting no change gives 1.03", "least_change_taken_as_resolved": "0.65 eV"}}, "failed": {"barrier for electrons": "an error in a change of 1.63 eV, against a bar of 0.50 and 1.60 for predicting no change"}}, "known_limit": "Against 12 measured cases on GaN and SiC, ten of this method's conduction edges were within about 0.8 eV, as often high as low. MgO's was about 3 eV too low, and that of an oxide of Al and Ti 1.5 eV too high. So a change in the barrier for electrons between insulators was no better than predicting none.", "caveats": ["By our own rule, a cell is partly crystallised if its cations' strongest Bragg peak is over half a perfect crystal's. Glassy ones have 0.15 to 0.4 of it, and some lie between.", "The hybrid's gaps of these glasses can miss those of real films by about 2 eV either way. Silica's is 9.9 eV against a measured 8.9 (Afanas'ev and Stesmans, 2000), and MgO's barriers on GaN are 2.3 eV for holes and 0.1 for electrons, against a measured 1.2 and 2.8 (Supardan and colleagues, 2019)."], "against_photoemission": "This very pair wasn't compared. In the check's Al₂O₃ on GaN, the insulator's conduction edge over the channel's valence edge is 0.13 eV above the median of 3 series of measurements (whose values span 0.8 eV), and the barrier for holes is within 0.1 eV of the median of 2 series of measurements (whose values span 0.8 eV). Nitrogen moves the valence edge, and this design may miss by another amount.", "quench_ps": 13.8, "partly_crystallised": false, "strongest_bragg_peak_of_the_cations": 0.178, "barriers_ev": {"electrons": 2.642, "holes": 0.657}, "r2scan_gap_at_one_k_point_ev": 1.335, "largest_force_left_ev_angstrom": 0.064, "structure_from_learned_potential": {"lattice_angstrom": [[9.567, 5.524, 0.0], [-9.567, 5.524, 0.0], [0.0, 0.0, 45.286]], "sites_fractional": [["Ga", 0.002, 0.5017, 0.6182], ["Ga", 0.161, 0.8361, 0.6203], ["Ga", 0.9918, 0.9992, 0.6171], ["Ga", 0.1606, 0.33, 0.6193], ["Ga", 0.3344, 0.6644, 0.6185], ["Ga", 0.3193, 0.1569, 0.6206], ["Ga", 0.501, 0.4962, 0.62], ["Ga", 0.6682, 0.8335, 0.6211], ["Ga", 0.4943, 0.0006, 0.6203], ["Ga", 0.6652, 0.3302, 0.6174], ["Ga", 0.8305, 0.6613, 0.6196], ["Ga", 0.8328, 0.1701, 0.6177], ["N", 0.1697, 0.6713, 0.6056], ["N", 0.3273, 0.9967, 0.6049], ["N", 0.1609, 0.166, 0.6049], ["N", 0.3327, 0.4944, 0.6057], ["N", 0.5006, 0.8342, 0.6071], ["N", 0.4925, 0.3259, 0.6068], ["N", 0.6656, 0.665, 0.6058], ["N", 0.8256, 0.9996, 0.6046], ["N", 0.6625, 0.163, 0.6047], ["N", 0.8338, 0.4979, 0.6043], ["N", 0.9926, 0.8313, 0.605], ["N", 0.9999, 0.3361, 0.604], ["Ga", 0.1674, 0.668, 0.5623], ["Ga", 0.3325, 0.9994, 0.5623], ["Ga", 0.1666, 0.1671, 0.5619], ["Ga", 0.3333, 0.4988, 0.5623], ["Ga", 0.5007, 0.8341, 0.5629], ["Ga", 0.4984, 0.3321, 0.5626], ["Ga", 0.6669, 0.6668, 0.5625], ["Ga", 0.8317, 0.9995, 0.5617], ["Ga", 0.6659, 0.1657, 0.5619], ["Ga", 0.8339, 0.5001, 0.5616], ["Ga", 0.9991, 0.8326, 0.562], ["Ga", 0.0003, 0.334, 0.5614], ["N", 0.0, 0.5, 0.5481], ["N", 0.1667, 0.8333, 0.5481], ["N", 0.0, 0.0, 0.5481], ["N", 0.1667, 0.3333, 0.5481], ["N", 0.3333, 0.6667, 0.5481], ["N", 0.3333, 0.1667, 0.5481], ["N", 0.5, 0.5, 0.5481], ["N", 0.6667, 0.8333, 0.5481], ["N", 0.5, 0.0, 0.5481], ["N", 0.6667, 0.3333, 0.5481], ["N", 0.8333, 0.6667, 0.5481], ["N", 0.8333, 0.1667, 0.5481], ["Ga", 0.0, 0.5, 0.5049], ["Ga", 0.1667, 0.8333, 0.5049], ["Ga", 0.0, 0.0, 0.5049], ["Ga", 0.1667, 0.3333, 0.5049], ["Ga", 0.3333, 0.6667, 0.5049], ["Ga", 0.3333, 0.1667, 0.5049], ["Ga", 0.5, 0.5, 0.5049], ["Ga", 0.6667, 0.8333, 0.5049], ["Ga", 0.5, 0.0, 0.5049], ["Ga", 0.6667, 0.3333, 0.5049], ["Ga", 0.8333, 0.6667, 0.5049], ["Ga", 0.8333, 0.1667, 0.5049], ["N", 0.1667, 0.6667, 0.4907], ["N", 0.3333, 1.0, 0.4907], ["N", 0.1667, 0.1667, 0.4907], ["N", 0.3333, 0.5, 0.4907], ["N", 0.5, 0.8333, 0.4907], ["N", 0.5, 0.3333, 0.4907], ["N", 0.6667, 0.6667, 0.4907], ["N", 0.8333, 1.0, 0.4907], ["N", 0.6667, 0.1667, 0.4907], ["N", 0.8333, 0.5, 0.4907], ["N", 0.0, 0.8333, 0.4907], ["N", 1.0, 0.3333, 0.4907], ["Ga", 0.1667, 0.6667, 0.4475], ["Ga", 0.3333, 1.0, 0.4475], ["Ga", 0.1667, 0.1667, 0.4475], ["Ga", 0.3333, 0.5, 0.4475], ["Ga", 0.5, 0.8333, 0.4475], ["Ga", 0.5, 0.3333, 0.4475], ["Ga", 0.6667, 0.6667, 0.4475], ["Ga", 0.8333, 1.0, 0.4475], ["Ga", 0.6667, 0.1667, 0.4475], ["Ga", 0.8333, 0.5, 0.4475], ["Ga", 0.0, 0.8333, 0.4475], ["Ga", 1.0, 0.3333, 0.4475], ["N", 0.0, 0.5, 0.4334], ["N", 0.1667, 0.8333, 0.4334], ["N", 0.0, 0.0, 0.4334], ["N", 0.1667, 0.3333, 0.4334], ["N", 0.3333, 0.6667, 0.4334], ["N", 0.3333, 0.1667, 0.4334], ["N", 0.5, 0.5, 0.4334], ["N", 0.6667, 0.8333, 0.4334], ["N", 0.5, 0.0, 0.4334], ["N", 0.6667, 0.3333, 0.4334], ["N", 0.8333, 0.6667, 0.4334], ["N", 0.8333, 0.1667, 0.4334], ["Ga", 0.0, 0.5, 0.3902], ["Ga", 0.1667, 0.8333, 0.3902], ["Ga", 0.0, 0.0, 0.3902], ["Ga", 0.1667, 0.3333, 0.3902], ["Ga", 0.3333, 0.6667, 0.3902], ["Ga", 0.3333, 0.1667, 0.3902], ["Ga", 0.5, 0.5, 0.3902], ["Ga", 0.6667, 0.8333, 0.3902], ["Ga", 0.5, 0.0, 0.3902], ["Ga", 0.6667, 0.3333, 0.3902], ["Ga", 0.8333, 0.6667, 0.3902], ["Ga", 0.8333, 0.1667, 0.3902], ["N", 0.1667, 0.6667, 0.376], ["N", 0.3333, 1.0, 0.376], ["N", 0.1667, 0.1667, 0.376], ["N", 0.3333, 0.5, 0.376], ["N", 0.5, 0.8333, 0.376], ["N", 0.5, 0.3333, 0.376], ["N", 0.6667, 0.6667, 0.376], ["N", 0.8333, 1.0, 0.376], ["N", 0.6667, 0.1667, 0.376], ["N", 0.8333, 0.5, 0.376], ["N", 0.0, 0.8333, 0.376], ["N", 1.0, 0.3333, 0.376], ["H", 0.3333, 1.0, 0.3535], ["H", 0.1667, 0.1667, 0.3535], ["H", 0.3333, 0.5, 0.3535], ["H", 0.5, 0.8333, 0.3535], ["H", 0.6667, 0.6667, 0.3535], ["H", 0.6667, 0.1667, 0.3535], ["H", 0.8333, 0.5, 0.3535], ["H", 0.0, 0.8333, 0.3535], ["H", 1.0, 0.3333, 0.3535], ["Ga", 0.0035, 0.5104, 0.0003], ["Ga", 0.1708, 0.8382, 0.0023], ["Ga", 0.008, 0.0136, 0.9993], ["Ga", 0.1693, 0.3432, 0.0002], ["Ga", 0.3419, 0.6724, 0.9982], ["Ga", 0.3375, 0.1656, 0.0022], ["Ga", 0.506, 0.499, 0.9998], ["Ga", 0.6705, 0.8363, 0.0014], ["Ga", 0.5046, 0.0023, 0.9998], ["Ga", 0.6745, 0.3327, 0.0026], ["Ga", 0.8435, 0.677, 0.0023], ["Ga", 0.8352, 0.1691, 0.9999], ["N", 0.1745, 0.671, 0.0142], ["N", 0.3377, 0.0016, 0.0157], ["N", 0.1753, 0.1776, 0.0137], ["N", 0.3404, 0.5047, 0.0131], ["N", 0.5039, 0.8336, 0.0143], ["N", 0.5054, 0.3331, 0.0148], ["N", 0.6703, 0.6684, 0.0138], ["N", 0.8374, 0.0035, 0.014], ["N", 0.6705, 0.1658, 0.0156], ["N", 0.8372, 0.5057, 0.0145], ["N", 0.0083, 0.8472, 0.0156], ["N", 0.0011, 0.3397, 0.0135], ["Ga", 0.1684, 0.6671, 0.0574], ["Ga", 0.3343, 0.0001, 0.0581], ["Ga", 0.1676, 0.1679, 0.0573], ["Ga", 0.3345, 0.5011, 0.0568], ["Ga", 0.4999, 0.833, 0.0573], ["Ga", 0.5006, 0.3333, 0.0578], ["Ga", 0.6667, 0.6667, 0.0574], ["Ga", 0.8341, 0.0006, 0.0573], ["Ga", 0.6668, 0.1656, 0.0579], ["Ga", 0.8341, 0.5006, 0.0579], ["Ga", 0.0016, 0.8361, 0.0581], ["Ga", 0.9998, 0.3339, 0.0571], ["N", 0.0, 0.5, 0.0715], ["N", 0.1667, 0.8333, 0.0715], ["N", 0.0, 0.0, 0.0715], ["N", 0.1667, 0.3333, 0.0715], ["N", 0.3333, 0.6667, 0.0715], ["N", 0.3333, 0.1667, 0.0715], ["N", 0.5, 0.5, 0.0715], ["N", 0.6667, 0.8333, 0.0715], ["N", 0.5, 0.0, 0.0715], ["N", 0.6667, 0.3333, 0.0715], ["N", 0.8333, 0.6667, 0.0715], ["N", 0.8333, 0.1667, 0.0715], ["Ga", 0.0, 0.5, 0.1147], ["Ga", 0.1667, 0.8333, 0.1147], ["Ga", 0.0, 0.0, 0.1147], ["Ga", 0.1667, 0.3333, 0.1147], ["Ga", 0.3333, 0.6667, 0.1147], ["Ga", 0.3333, 0.1667, 0.1147], ["Ga", 0.5, 0.5, 0.1147], ["Ga", 0.6667, 0.8333, 0.1147], ["Ga", 0.5, 0.0, 0.1147], ["Ga", 0.6667, 0.3333, 0.1147], ["Ga", 0.8333, 0.6667, 0.1147], ["Ga", 0.8333, 0.1667, 0.1147], ["N", 0.1667, 0.6667, 0.1288], ["N", 0.3333, 1.0, 0.1288], ["N", 0.1667, 0.1667, 0.1288], ["N", 0.3333, 0.5, 0.1288], ["N", 0.5, 0.8333, 0.1288], ["N", 0.5, 0.3333, 0.1288], ["N", 0.6667, 0.6667, 0.1288], ["N", 0.8333, 1.0, 0.1288], ["N", 0.6667, 0.1667, 0.1288], ["N", 0.8333, 0.5, 0.1288], ["N", 0.0, 0.8333, 0.1288], ["N", 1.0, 0.3333, 0.1288], ["Ga", 0.1667, 0.6667, 0.1721], ["Ga", 0.3333, 1.0, 0.1721], ["Ga", 0.1667, 0.1667, 0.1721], ["Ga", 0.3333, 0.5, 0.1721], ["Ga", 0.5, 0.8333, 0.1721], ["Ga", 0.5, 0.3333, 0.1721], ["Ga", 0.6667, 0.6667, 0.1721], ["Ga", 0.8333, 1.0, 0.1721], ["Ga", 0.6667, 0.1667, 0.1721], ["Ga", 0.8333, 0.5, 0.1721], ["Ga", 0.0, 0.8333, 0.1721], ["Ga", 1.0, 0.3333, 0.1721], ["N", 0.0, 0.5, 0.1862], ["N", 0.1667, 0.8333, 0.1862], ["N", 0.0, 0.0, 0.1862], ["N", 0.1667, 0.3333, 0.1862], ["N", 0.3333, 0.6667, 0.1862], ["N", 0.3333, 0.1667, 0.1862], ["N", 0.5, 0.5, 0.1862], ["N", 0.6667, 0.8333, 0.1862], ["N", 0.5, 0.0, 0.1862], ["N", 0.6667, 0.3333, 0.1862], ["N", 0.8333, 0.6667, 0.1862], ["N", 0.8333, 0.1667, 0.1862], ["Ga", 0.0, 0.5, 0.2294], ["Ga", 0.1667, 0.8333, 0.2294], ["Ga", 0.0, 0.0, 0.2294], ["Ga", 0.1667, 0.3333, 0.2294], ["Ga", 0.3333, 0.6667, 0.2294], ["Ga", 0.3333, 0.1667, 0.2294], ["Ga", 0.5, 0.5, 0.2294], ["Ga", 0.6667, 0.8333, 0.2294], ["Ga", 0.5, 0.0, 0.2294], ["Ga", 0.6667, 0.3333, 0.2294], ["Ga", 0.8333, 0.6667, 0.2294], ["Ga", 0.8333, 0.1667, 0.2294], ["N", 0.1667, 0.6667, 0.2435], ["N", 0.3333, 1.0, 0.2435], ["N", 0.1667, 0.1667, 0.2435], ["N", 0.3333, 0.5, 0.2435], ["N", 0.5, 0.8333, 0.2435], ["N", 0.5, 0.3333, 0.2435], ["N", 0.6667, 0.6667, 0.2435], ["N", 0.8333, 1.0, 0.2435], ["N", 0.6667, 0.1667, 0.2435], ["N", 0.8333, 0.5, 0.2435], ["N", 0.0, 0.8333, 0.2435], ["N", 1.0, 0.3333, 0.2435], ["H", 0.3333, 1.0, 0.2661], ["H", 0.1667, 0.1667, 0.2661], ["H", 0.3333, 0.5, 0.2661], ["H", 0.5, 0.8333, 0.2661], ["H", 0.6667, 0.6667, 0.2661], ["H", 0.6667, 0.1667, 0.2661], ["H", 0.8333, 0.5, 0.2661], ["H", 0.0, 0.8333, 0.2661], ["H", 1.0, 0.3333, 0.2661], ["O", 0.0241, 0.5591, 0.9595], ["O", 0.6971, 0.149, 0.7521], ["O", 0.8423, 0.7514, 0.868], ["O", 0.1443, 0.9329, 0.7177], ["O", 0.089, 0.5975, 0.7776], ["O", 0.8485, 0.2021, 0.6581], ["Al", 0.7066, 0.055, 0.7201], ["Al", 0.0002, 0.5623, 0.8116], ["Al", 0.1769, 0.538, 0.867], ["O", 0.8914, 0.7272, 0.9635], ["O", 0.6324, 0.3322, 0.8279], ["O", 0.1382, 0.8795, 0.8628], ["O", 0.4767, 0.0288, 0.6595], ["Al", 0.2694, 0.0413, 0.7884], ["N", 0.0465, 0.3506, 0.8648], ["Be", 0.5649, 0.5144, 0.9247], ["O", 0.1263, 0.3308, 0.6604], ["Al", 0.7915, 0.7778, 0.9412], ["O", 0.1988, 0.5674, 0.907], ["Al", 0.17, 0.2763, 0.791], ["O", 0.5439, 0.1881, 0.8782], ["N", 0.4485, 0.5246, 0.9048], ["Al", 0.4403, 0.7664, 0.735], ["O", 0.3451, 0.625, 0.6589], ["O", 0.3588, 0.1511, 0.9604], ["Al", 0.7325, 0.5421, 0.7534], ["O", 0.3797, 0.9774, 0.7705], ["O", 0.518, 0.4611, 0.9605], ["Be", 0.1528, 0.8517, 0.8964], ["O", 0.1548, 0.3769, 0.9586], ["Be", 0.6602, 0.3259, 0.8941], ["O", 0.9843, 0.1997, 0.9118], ["O", 0.6684, 0.8104, 0.6626], ["O", 0.7602, 0.9889, 0.8024], ["Be", 0.4343, 0.0342, 0.8861], ["N", 0.5812, 0.7112, 0.8059], ["Al", 0.2227, 0.2126, 0.7301], ["O", 0.3708, 0.6012, 0.7606], ["Al", 0.1739, 0.5, 0.6737], ["O", 0.8162, 0.1655, 0.9592], ["Be", 0.2851, 0.1809, 0.832], ["O", 0.6135, 0.1231, 0.8074], ["Al", 0.8852, 0.0663, 0.8288], ["Be", 0.9894, 0.3259, 0.831], ["Al", 0.219, 0.8272, 0.8338], ["O", 0.2878, 0.2928, 0.8543], ["Al", 0.458, 0.7372, 0.8306], ["O", 0.5428, 0.5176, 0.6618], ["O", 0.555, 0.494, 0.7617], ["Be", 0.3307, 0.436, 0.8376], ["Be", 0.8198, 0.9008, 0.6824], ["Al", 0.3112, 0.4842, 0.7308], ["O", 0.1127, 0.8306, 0.66], ["Be", 0.5184, 0.4186, 0.7301], ["O", 0.9689, 0.0145, 0.6572], ["O", 0.4667, 0.6464, 0.7117], ["O", 0.347, 0.7964, 0.8136], ["Al", 0.5731, 0.9087, 0.939], ["O", 0.3724, 0.3701, 0.7177], ["Be", 0.3889, 0.3572, 0.901], ["Al", 0.0931, 0.9815, 0.6823], ["Al", 0.8605, 0.0522, 0.9342], ["O", 0.7873, 0.1027, 0.8599], ["O", 0.6763, 0.8382, 0.959], ["Al", 0.7468, 0.3205, 0.732], ["O", 0.2317, 0.2468, 0.9086], ["O", 0.5997, 0.5602, 0.8499], ["Al", 0.9909, 0.8984, 0.8547], ["O", 0.7393, 0.3957, 0.769], ["Be", 0.7532, 0.2493, 0.9431], ["Al", 0.1532, 0.5305, 0.9448], ["Al", 0.0783, 0.5632, 0.7352], ["N", 0.3524, 0.5789, 0.8534], ["Al", 0.6747, 0.4758, 0.6773], ["Al", 0.5313, 0.1437, 0.8397], ["Al", 0.7168, 0.4973, 0.8431], ["O", 0.1781, 0.3132, 0.7536], ["O", 0.6817, 0.3356, 0.6581], ["O", 0.331, 0.6476, 0.9561], ["Al", 0.121, 0.2305, 0.9374], ["O", 0.883, 0.9187, 0.9195], ["O", 0.1179, 0.6347, 0.8437], ["Al", 0.9753, 0.7911, 0.7261], ["Be", 0.3725, 0.0706, 0.6737], ["Al", 0.9441, 0.7726, 0.7949], ["Al", 0.4699, 0.5592, 0.7838], ["Al", 0.6246, 0.9495, 0.8781], ["Al", 0.56, 0.0261, 0.7746], ["O", 0.1925, 0.1388, 0.8042], ["Al", 0.124, 0.2324, 0.8755], ["O", 0.1695, 0.848, 0.9613], ["O", 0.4859, 0.8089, 0.908], ["N", 0.1381, 0.8488, 0.7992], ["O", 0.0473, 0.5411, 0.6594], ["O", 0.7199, 0.6246, 0.921], ["Al", 0.3822, 0.6352, 0.9163], ["O", 0.2817, 0.1238, 0.7529], ["Be", 0.7422, 0.243, 0.6706], ["O", 0.0199, 0.7304, 0.9122], ["O", 0.529, 0.3499, 0.9128], ["O", 0.266, 0.742, 0.7401], ["N", 0.6687, 0.4429, 0.7169], ["Be", 0.5147, 0.036, 0.6947], ["O", 0.0133, 0.0663, 0.8581], ["O", 0.3049, 0.9598, 0.9078], ["Al", 0.7314, 0.3035, 0.8003], ["O", 0.4059, 0.0751, 0.7063], ["O", 0.9257, 0.4009, 0.7291], ["Be", 0.4888, 0.5794, 0.871], ["O", 0.9079, 0.8385, 0.6958], ["O", 0.0163, 0.229, 0.8118], ["O", 0.3582, 0.0905, 0.8274], ["N", 0.4847, 0.9786, 0.9594], ["Be", 0.0246, 0.7202, 0.948], ["O", 0.7788, 0.2915, 0.91], ["O", 0.8917, 0.8641, 0.8208], ["O", 0.1049, 0.1404, 0.7013], ["O", 0.683, 0.1844, 0.7006], ["Al", 0.2469, 0.7805, 0.7774], ["O", 0.6146, 0.8112, 0.8575], ["Be", 0.2958, 0.0196, 0.7303], ["Al", 0.707, 0.7428, 0.8374], ["O", 0.8645, 0.6068, 0.8178], ["O", 0.4778, 0.9613, 0.8617], ["Al", 0.5153, 0.3046, 0.9499], ["O", 0.6687, 0.3071, 0.9614], ["O", 0.8322, 0.0341, 0.7016], ["N", 0.8711, 0.7206, 0.759], ["O", 0.7708, 0.4768, 0.8783], ["O", 0.5632, 0.8743, 0.7638], ["Be", 0.6537, 0.8574, 0.7881], ["Al", 0.8473, 0.6424, 0.8956], ["Al", 0.8787, 0.241, 0.8869], ["O", 0.0113, 0.6577, 0.7128], ["O", 0.1821, 0.5047, 0.7118], ["O", 0.0165, 0.0921, 0.9617], ["O", 0.3283, 0.4216, 0.8043], ["Al", 0.9805, 0.1639, 0.6785], ["O", 0.7059, 0.021, 0.9136], ["O", 0.2664, 0.1026, 0.6597], ["Al", 0.3311, 0.98, 0.9466], ["Al", 0.0004, 0.6631, 0.6747], ["Al", 0.512, 0.6575, 0.6751], ["O", 0.8315, 0.6132, 0.6599], ["O", 0.8997, 0.3808, 0.8171], ["O", 0.5352, 0.9214, 0.711]]}, "structure_after_r2scan": {"lattice_angstrom": [[9.567, 5.524, 0.0], [-9.567, 5.524, 0.0], [0.0, 0.0, 45.286]], "sites_fractional": [["Ga", 0.0017, 0.4999, 0.6182], ["Ga", 0.161, 0.8339, 0.6204], ["Ga", 0.9923, 0.9973, 0.6174], ["Ga", 0.161, 0.3283, 0.6194], ["Ga", 0.3342, 0.6629, 0.6185], ["Ga", 0.3197, 0.155, 0.6209], ["Ga", 0.5007, 0.4943, 0.6201], ["Ga", 0.6683, 0.8315, 0.6211], ["Ga", 0.4941, 0.9986, 0.6204], ["Ga", 0.6657, 0.3286, 0.6175], ["Ga", 0.8301, 0.6595, 0.6197], ["Ga", 0.833, 0.1683, 0.618], ["N", 0.1696, 0.6697, 0.6055], ["N", 0.3272, 0.9951, 0.6049], ["N", 0.1613, 0.1643, 0.605], ["N", 0.3328, 0.4931, 0.6055], ["N", 0.5007, 0.8324, 0.607], ["N", 0.4931, 0.3245, 0.6068], ["N", 0.6655, 0.6633, 0.6057], ["N", 0.8261, 0.998, 0.6047], ["N", 0.6628, 0.1614, 0.6047], ["N", 0.834, 0.4966, 0.6042], ["N", 0.9925, 0.8295, 0.6051], ["N", 0.0001, 0.3346, 0.604], ["Ga", 0.1675, 0.668, 0.5624], ["Ga", 0.3324, 0.9992, 0.5624], ["Ga", 0.1667, 0.167, 0.5622], ["Ga", 0.3333, 0.4985, 0.5624], ["Ga", 0.5008, 0.834, 0.5631], ["Ga", 0.4983, 0.3318, 0.5629], ["Ga", 0.667, 0.6667, 0.5626], ["Ga", 0.8317, 0.9994, 0.562], ["Ga", 0.666, 0.1656, 0.5621], ["Ga", 0.8339, 0.5, 0.5617], ["Ga", 0.999, 0.8325, 0.5622], ["Ga", 0.0003, 0.3339, 0.5616], ["N", 0.0, 0.5, 0.5481], ["N", 0.1667, 0.8333, 0.5481], ["N", 0.0, 0.0, 0.5481], ["N", 0.1667, 0.3333, 0.5481], ["N", 0.3333, 0.6667, 0.5481], ["N", 0.3333, 0.1667, 0.5481], ["N", 0.5, 0.5, 0.5481], ["N", 0.6667, 0.8333, 0.5481], ["N", 0.5, 0.0, 0.5481], ["N", 0.6667, 0.3333, 0.5481], ["N", 0.8333, 0.6667, 0.5481], ["N", 0.8333, 0.1667, 0.5481], ["Ga", 0.0, 0.5, 0.5049], ["Ga", 0.1667, 0.8333, 0.5049], ["Ga", 0.0, 0.0, 0.5049], ["Ga", 0.1667, 0.3333, 0.5049], ["Ga", 0.3333, 0.6667, 0.5049], ["Ga", 0.3333, 0.1667, 0.5049], ["Ga", 0.5, 0.5, 0.5049], ["Ga", 0.6667, 0.8333, 0.5049], ["Ga", 0.5, 0.0, 0.5049], ["Ga", 0.6667, 0.3333, 0.5049], ["Ga", 0.8333, 0.6667, 0.5049], ["Ga", 0.8333, 0.1667, 0.5049], ["N", 0.1667, 0.6667, 0.4907], ["N", 0.3333, 1.0, 0.4907], ["N", 0.1667, 0.1667, 0.4907], ["N", 0.3333, 0.5, 0.4907], ["N", 0.5, 0.8333, 0.4907], ["N", 0.5, 0.3333, 0.4907], ["N", 0.6667, 0.6667, 0.4907], ["N", 0.8333, 1.0, 0.4907], ["N", 0.6667, 0.1667, 0.4907], ["N", 0.8333, 0.5, 0.4907], ["N", 0.0, 0.8333, 0.4907], ["N", 1.0, 0.3333, 0.4907], ["Ga", 0.1667, 0.6667, 0.4475], ["Ga", 0.3333, 1.0, 0.4475], ["Ga", 0.1667, 0.1667, 0.4475], ["Ga", 0.3333, 0.5, 0.4475], ["Ga", 0.5, 0.8333, 0.4475], ["Ga", 0.5, 0.3333, 0.4475], ["Ga", 0.6667, 0.6667, 0.4475], ["Ga", 0.8333, 1.0, 0.4475], ["Ga", 0.6667, 0.1667, 0.4475], ["Ga", 0.8333, 0.5, 0.4475], ["Ga", 0.0, 0.8333, 0.4475], ["Ga", 1.0, 0.3333, 0.4475], ["N", 0.0, 0.5, 0.4334], ["N", 0.1667, 0.8333, 0.4334], ["N", 0.0, 0.0, 0.4334], ["N", 0.1667, 0.3333, 0.4334], ["N", 0.3333, 0.6667, 0.4334], ["N", 0.3333, 0.1667, 0.4334], ["N", 0.5, 0.5, 0.4334], ["N", 0.6667, 0.8333, 0.4334], ["N", 0.5, 0.0, 0.4334], ["N", 0.6667, 0.3333, 0.4334], ["N", 0.8333, 0.6667, 0.4334], ["N", 0.8333, 0.1667, 0.4334], ["Ga", 0.0, 0.5, 0.3902], ["Ga", 0.1667, 0.8333, 0.3902], ["Ga", 0.0, 0.0, 0.3902], ["Ga", 0.1667, 0.3333, 0.3902], ["Ga", 0.3333, 0.6667, 0.3902], ["Ga", 0.3333, 0.1667, 0.3902], ["Ga", 0.5, 0.5, 0.3902], ["Ga", 0.6667, 0.8333, 0.3902], ["Ga", 0.5, 0.0, 0.3902], ["Ga", 0.6667, 0.3333, 0.3902], ["Ga", 0.8333, 0.6667, 0.3902], ["Ga", 0.8333, 0.1667, 0.3902], ["N", 0.1667, 0.6667, 0.376], ["N", 0.3333, 1.0, 0.376], ["N", 0.1667, 0.1667, 0.376], ["N", 0.3333, 0.5, 0.376], ["N", 0.5, 0.8333, 0.376], ["N", 0.5, 0.3333, 0.376], ["N", 0.6667, 0.6667, 0.376], ["N", 0.8333, 1.0, 0.376], ["N", 0.6667, 0.1667, 0.376], ["N", 0.8333, 0.5, 0.376], ["N", 0.0, 0.8333, 0.376], ["N", 1.0, 0.3333, 0.376], ["H", 0.3333, 1.0, 0.3535], ["H", 0.1667, 0.1667, 0.3535], ["H", 0.3333, 0.5, 0.3535], ["H", 0.5, 0.8333, 0.3535], ["H", 0.6667, 0.6667, 0.3535], ["H", 0.6667, 0.1667, 0.3535], ["H", 0.8333, 0.5, 0.3535], ["H", 0.0, 0.8333, 0.3535], ["H", 1.0, 0.3333, 0.3535], ["Ga", 0.0013, 0.5094, 1.0], ["Ga", 0.1686, 0.8372, 0.002], ["Ga", 0.0054, 0.0123, 0.9991], ["Ga", 0.1666, 0.342, 0.9998], ["Ga", 0.3387, 0.6707, 0.9976], ["Ga", 0.3351, 0.1648, 0.0022], ["Ga", 0.5036, 0.4986, 0.9998], ["Ga", 0.6676, 0.8352, 0.001], ["Ga", 0.5022, 0.0015, 0.9989], ["Ga", 0.6728, 0.3319, 0.0024], ["Ga", 0.8412, 0.6763, 0.002], ["Ga", 0.8325, 0.1672, 0.9995], ["N", 0.1726, 0.6702, 0.0141], ["N", 0.336, 0.0009, 0.0155], ["N", 0.1731, 0.177, 0.0137], ["N", 0.3378, 0.5037, 0.0131], ["N", 0.5012, 0.8327, 0.014], ["N", 0.5038, 0.3324, 0.0148], ["N", 0.6685, 0.6681, 0.0138], ["N", 0.8349, 0.002, 0.0141], ["N", 0.6683, 0.1648, 0.0155], ["N", 0.8354, 0.5053, 0.0145], ["N", 0.0066, 0.8465, 0.0155], ["N", 0.9985, 0.3384, 0.0134], ["Ga", 0.1683, 0.6672, 0.0571], ["Ga", 0.3342, 0.9999, 0.0578], ["Ga", 0.1673, 0.1679, 0.0572], ["Ga", 0.334, 0.501, 0.0566], ["Ga", 0.4995, 0.833, 0.0569], ["Ga", 0.5004, 0.3332, 0.0577], ["Ga", 0.6666, 0.6668, 0.0572], ["Ga", 0.8337, 0.0004, 0.0571], ["Ga", 0.6665, 0.1654, 0.0577], ["Ga", 0.8339, 0.5006, 0.0577], ["Ga", 0.0015, 0.8361, 0.0578], ["Ga", 0.9993, 0.3337, 0.0569], ["N", 0.0, 0.5, 0.0715], ["N", 0.1667, 0.8333, 0.0715], ["N", 0.0, 0.0, 0.0715], ["N", 0.1667, 0.3333, 0.0715], ["N", 0.3333, 0.6667, 0.0715], ["N", 0.3333, 0.1667, 0.0715], ["N", 0.5, 0.5, 0.0715], ["N", 0.6667, 0.8333, 0.0715], ["N", 0.5, 0.0, 0.0715], ["N", 0.6667, 0.3333, 0.0715], ["N", 0.8333, 0.6667, 0.0715], ["N", 0.8333, 0.1667, 0.0715], ["Ga", 0.0, 0.5, 0.1147], ["Ga", 0.1667, 0.8333, 0.1147], ["Ga", 0.0, 0.0, 0.1147], ["Ga", 0.1667, 0.3333, 0.1147], ["Ga", 0.3333, 0.6667, 0.1147], ["Ga", 0.3333, 0.1667, 0.1147], ["Ga", 0.5, 0.5, 0.1147], ["Ga", 0.6667, 0.8333, 0.1147], ["Ga", 0.5, 0.0, 0.1147], ["Ga", 0.6667, 0.3333, 0.1147], ["Ga", 0.8333, 0.6667, 0.1147], ["Ga", 0.8333, 0.1667, 0.1147], ["N", 0.1667, 0.6667, 0.1288], ["N", 0.3333, 1.0, 0.1288], ["N", 0.1667, 0.1667, 0.1288], ["N", 0.3333, 0.5, 0.1288], ["N", 0.5, 0.8333, 0.1288], ["N", 0.5, 0.3333, 0.1288], ["N", 0.6667, 0.6667, 0.1288], ["N", 0.8333, 1.0, 0.1288], ["N", 0.6667, 0.1667, 0.1288], ["N", 0.8333, 0.5, 0.1288], ["N", 0.0, 0.8333, 0.1288], ["N", 1.0, 0.3333, 0.1288], ["Ga", 0.1667, 0.6667, 0.1721], ["Ga", 0.3333, 1.0, 0.1721], ["Ga", 0.1667, 0.1667, 0.1721], ["Ga", 0.3333, 0.5, 0.1721], ["Ga", 0.5, 0.8333, 0.1721], ["Ga", 0.5, 0.3333, 0.1721], ["Ga", 0.6667, 0.6667, 0.1721], ["Ga", 0.8333, 1.0, 0.1721], ["Ga", 0.6667, 0.1667, 0.1721], ["Ga", 0.8333, 0.5, 0.1721], ["Ga", 0.0, 0.8333, 0.1721], ["Ga", 1.0, 0.3333, 0.1721], ["N", 0.0, 0.5, 0.1862], ["N", 0.1667, 0.8333, 0.1862], ["N", 0.0, 0.0, 0.1862], ["N", 0.1667, 0.3333, 0.1862], ["N", 0.3333, 0.6667, 0.1862], ["N", 0.3333, 0.1667, 0.1862], ["N", 0.5, 0.5, 0.1862], ["N", 0.6667, 0.8333, 0.1862], ["N", 0.5, 0.0, 0.1862], ["N", 0.6667, 0.3333, 0.1862], ["N", 0.8333, 0.6667, 0.1862], ["N", 0.8333, 0.1667, 0.1862], ["Ga", 0.0, 0.5, 0.2294], ["Ga", 0.1667, 0.8333, 0.2294], ["Ga", 0.0, 0.0, 0.2294], ["Ga", 0.1667, 0.3333, 0.2294], ["Ga", 0.3333, 0.6667, 0.2294], ["Ga", 0.3333, 0.1667, 0.2294], ["Ga", 0.5, 0.5, 0.2294], ["Ga", 0.6667, 0.8333, 0.2294], ["Ga", 0.5, 0.0, 0.2294], ["Ga", 0.6667, 0.3333, 0.2294], ["Ga", 0.8333, 0.6667, 0.2294], ["Ga", 0.8333, 0.1667, 0.2294], ["N", 0.1667, 0.6667, 0.2435], ["N", 0.3333, 1.0, 0.2435], ["N", 0.1667, 0.1667, 0.2435], ["N", 0.3333, 0.5, 0.2435], ["N", 0.5, 0.8333, 0.2435], ["N", 0.5, 0.3333, 0.2435], ["N", 0.6667, 0.6667, 0.2435], ["N", 0.8333, 1.0, 0.2435], ["N", 0.6667, 0.1667, 0.2435], ["N", 0.8333, 0.5, 0.2435], ["N", 0.0, 0.8333, 0.2435], ["N", 1.0, 0.3333, 0.2435], ["H", 0.3333, 1.0, 0.2661], ["H", 0.1667, 0.1667, 0.2661], ["H", 0.3333, 0.5, 0.2661], ["H", 0.5, 0.8333, 0.2661], ["H", 0.6667, 0.6667, 0.2661], ["H", 0.6667, 0.1667, 0.2661], ["H", 0.8333, 0.5, 0.2661], ["H", 0.0, 0.8333, 0.2661], ["H", 1.0, 0.3333, 0.2661], ["O", 0.0187, 0.5568, 0.9595], ["O", 0.6886, 0.1391, 0.7519], ["O", 0.8336, 0.7459, 0.8679], ["O", 0.1417, 0.9265, 0.7183], ["O", 0.0797, 0.5874, 0.777], ["O", 0.8476, 0.1979, 0.6582], ["Al", 0.701, 0.045, 0.7205], ["Al", 0.9907, 0.5538, 0.8111], ["Al", 0.1664, 0.5278, 0.8666], ["O", 0.8862, 0.7258, 0.9634], ["O", 0.6257, 0.328, 0.8274], ["O", 0.1304, 0.8728, 0.8621], ["O", 0.4738, 0.0233, 0.6594], ["Al", 0.2611, 0.0328, 0.7885], ["N", 0.0353, 0.3409, 0.8646], ["Be", 0.5579, 0.5114, 0.9243], ["O", 0.1253, 0.3269, 0.6601], ["Al", 0.7851, 0.7744, 0.9409], ["O", 0.1902, 0.5611, 0.9066], ["Al", 0.1567, 0.2631, 0.7904], ["O", 0.5327, 0.1871, 0.8776], ["N", 0.4389, 0.518, 0.9048], ["Al", 0.4341, 0.7565, 0.7349], ["O", 0.3437, 0.6213, 0.6586], ["O", 0.3542, 0.1503, 0.9605], ["Al", 0.7266, 0.5341, 0.7533], ["O", 0.3702, 0.9674, 0.7694], ["O", 0.514, 0.4601, 0.9607], ["Be", 0.1448, 0.8488, 0.8959], ["O", 0.1477, 0.3731, 0.9584], ["Be", 0.652, 0.3214, 0.8938], ["O", 0.9743, 0.1944, 0.9119], ["O", 0.6673, 0.8058, 0.6624], ["O", 0.7481, 0.9785, 0.8022], ["Be", 0.423, 0.0336, 0.8855], ["N", 0.5722, 0.6991, 0.8055], ["Al", 0.2188, 0.2048, 0.7303], ["O", 0.3648, 0.5906, 0.7604], ["Al", 0.1723, 0.4958, 0.6737], ["O", 0.8065, 0.1579, 0.959], ["Be", 0.2708, 0.1719, 0.8309], ["O", 0.6028, 0.1166, 0.8071], ["Al", 0.873, 0.057, 0.8286], ["Be", 0.9777, 0.316, 0.8309], ["Al", 0.2088, 0.8143, 0.8336], ["O", 0.2729, 0.2811, 0.8535], ["Al", 0.4474, 0.724, 0.8297], ["O", 0.5412, 0.5137, 0.6615], ["O", 0.5485, 0.4829, 0.7614], ["Be", 0.3163, 0.4231, 0.8369], ["Be", 0.8169, 0.8953, 0.683], ["Al", 0.3045, 0.4742, 0.7307], ["O", 0.1101, 0.8258, 0.6599], ["Be", 0.5128, 0.4087, 0.7299], ["O", 0.9688, 0.0115, 0.6571], ["O", 0.4618, 0.6378, 0.7115], ["O", 0.3389, 0.7868, 0.8132], ["Al", 0.5641, 0.9032, 0.9381], ["O", 0.3668, 0.3616, 0.7173], ["Be", 0.3794, 0.3505, 0.902], ["Al", 0.0907, 0.9765, 0.683], ["Al", 0.8512, 0.0465, 0.9338], ["O", 0.7759, 0.0971, 0.8593], ["O", 0.6692, 0.8347, 0.9587], ["Al", 0.7413, 0.3116, 0.732], ["O", 0.2219, 0.2398, 0.9084], ["O", 0.5919, 0.5535, 0.8504], ["Al", 0.982, 0.8915, 0.8541], ["O", 0.7353, 0.3883, 0.7685], ["Be", 0.7427, 0.2412, 0.9428], ["Al", 0.1457, 0.5265, 0.9443], ["Al", 0.0713, 0.5533, 0.7351], ["N", 0.3409, 0.5665, 0.8528], ["Al", 0.6722, 0.4702, 0.6774], ["Al", 0.5217, 0.1406, 0.8392], ["Al", 0.7092, 0.4919, 0.8431], ["O", 0.1695, 0.3036, 0.753], ["O", 0.6813, 0.331, 0.6581], ["O", 0.3232, 0.6438, 0.9559], ["Al", 0.112, 0.2257, 0.9371], ["O", 0.8774, 0.9154, 0.9195], ["O", 0.1081, 0.6248, 0.8433], ["Al", 0.9716, 0.7844, 0.7264], ["Be", 0.3706, 0.0652, 0.6741], ["Al", 0.9351, 0.7655, 0.7947], ["Al", 0.4617, 0.546, 0.7837], ["Al", 0.612, 0.9442, 0.8771], ["Al", 0.5514, 0.0168, 0.7747], ["O", 0.1734, 0.1222, 0.8036], ["Al", 0.1127, 0.2234, 0.8752], ["O", 0.1644, 0.8465, 0.9611], ["O", 0.4744, 0.8034, 0.9074], ["N", 0.13, 0.8385, 0.7989], ["O", 0.0469, 0.5382, 0.659], ["O", 0.7132, 0.6209, 0.9209], ["Al", 0.3736, 0.6298, 0.9156], ["O", 0.2805, 0.1201, 0.7533], ["Be", 0.7404, 0.2375, 0.671], ["O", 0.0127, 0.7274, 0.912], ["O", 0.5215, 0.3466, 0.9132], ["O", 0.2598, 0.732, 0.7398], ["N", 0.6635, 0.4342, 0.7166], ["Be", 0.5111, 0.0273, 0.6949], ["O", 0.0004, 0.0575, 0.8581], ["O", 0.2953, 0.9596, 0.9076], ["Al", 0.7226, 0.2962, 0.8001], ["O", 0.4025, 0.0668, 0.7066], ["O", 0.9197, 0.391, 0.7279], ["Be", 0.4768, 0.5657, 0.8705], ["O", 0.9062, 0.8333, 0.6957], ["O", 0.0045, 0.2198, 0.8114], ["O", 0.3519, 0.0912, 0.8259], ["N", 0.4791, 0.9774, 0.9585], ["Be", 0.0192, 0.7198, 0.9476], ["O", 0.7667, 0.2827, 0.9098], ["O", 0.8818, 0.8565, 0.8204], ["O", 0.1024, 0.1346, 0.7012], ["O", 0.678, 0.1745, 0.7004], ["Al", 0.2387, 0.771, 0.7769], ["O", 0.6031, 0.8064, 0.8565], ["Be", 0.2948, 0.0117, 0.7316], ["Al", 0.6971, 0.7358, 0.8374], ["O", 0.8562, 0.5996, 0.8175], ["O", 0.4656, 0.9593, 0.8616], ["Al", 0.5112, 0.304, 0.9502], ["O", 0.6642, 0.3051, 0.9614], ["O", 0.8287, 0.028, 0.7016], ["N", 0.8633, 0.714, 0.7586], ["O", 0.7643, 0.472, 0.8783], ["O", 0.5553, 0.8654, 0.7635], ["Be", 0.6436, 0.8461, 0.788], ["Al", 0.8398, 0.6378, 0.8953], ["Al", 0.8674, 0.2324, 0.8867], ["O", 0.0067, 0.6508, 0.7126], ["O", 0.177, 0.4965, 0.7115], ["O", 0.0103, 0.0883, 0.9617], ["O", 0.3188, 0.4063, 0.8037], ["Al", 0.9784, 0.1588, 0.6789], ["O", 0.6974, 0.0138, 0.9127], ["O", 0.2657, 0.0982, 0.6597], ["Al", 0.3245, 0.9792, 0.9461], ["Al", 0.9977, 0.6585, 0.6747], ["Al", 0.5104, 0.6534, 0.6753], ["O", 0.8291, 0.6081, 0.6596], ["O", 0.8905, 0.3727, 0.8169], ["O", 0.531, 0.9111, 0.7103]]}, "definitions": "The barrier for holes is the channel's valence edge less the insulator's, and that for electrons is the insulator's conduction edge less the channel's. By our own rule, the glass's valence edge passes over one filled level for every 20 anions, which in oxides usually puts it 0.2 to 0.7 eV under the highest, and with nitrogen can put it further. Its conduction edge passes over up to as many empty levels that are spread over fewer than ten atoms.", "run_times": ["r²SCAN and HSE06 on the channel's crystal (4 atoms): 11 s on 16 vCPUs (Intel Xeon).", "melt, quench and vibrations of the glass with PET-MAD, 6 runs (137 atoms): 1,790 to 4,891 s each on 4 vCPUs (AMD EPYC, Intel Xeon).", "r²SCAN relaxation of the glass in the DFT code, 6 runs (137 atoms): 186 to 353 s each on 16 vCPUs (Intel Xeon).", "levels of the glass in the DFT code, once with HSE06 and twice with dielectric-dependent PBE0, 6 runs (137 atoms): 240 to 416 s each on 16 vCPUs (Intel Xeon).", "melt and quench of the insulator on the channel with PET-MAD, 10 runs (314 atoms): 966 to 2,227 s each on 16 vCPUs (AMD EPYC, Intel Xeon).", "r²SCAN relaxation of the stack in the DFT code, 10 runs (404 atoms): 318 to 654 s each on 16 vCPUs (Intel Xeon)."]}